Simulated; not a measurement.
{"formula": "Co2(AsO4)Cl", "space_group": "P2_1/m", "property": "relaxed structure and formation energy", "method": {"name": "r²SCAN+U (U = 2.3 eV on Co)", "program": "dft", "known_error": "On oxides and halides with a U in our tests, it missed measured formation enthalpies by 0.03 eV per atom and volumes by 1% on average. Its competing phases and elements may have used any of our builds. Put on one zero, their energies agreed within 0.13 meV per atom in nine of ten, but about one magnetic run in fifty ended in another state."}, "notes": ["A learned potential took the relaxation's first steps, and DFT finished it. No distortion of lower symmetry was looked for, except any that an order of spins or orbitals brings, so the crystal may be unstable against one.", "The hull is built from a list of measured and predicted phases of these elements, in the same method. Most of those were relaxed by a learned potential and then loosely by DFT, which in a few left the potential's cell as it was.", "The energies of the metals with a U, and of O₂, F₂ and Cl₂, each have a shift that is fitted to measured formation enthalpies.", "A label such as Co1 counts that element's sites, in the structure's order.", "Our list of phases has no other structure of this formula, so none was compared.", "Its gap is called direct or indirect in the zone of the magnetic cell, which is twice as large as the crystal's primitive cell and folds its bands.", "In our tests on oxides, the gap in r²SCAN with a U missed measured ones by 0.5 eV on average, and was about as often too wide as too narrow.", "r²SCAN+U can choose the wrong magnetic order, or give one to a crystal that really has none."], "caution": "Some of these results are doubtful; see the notes after them.", "values": {"formation_energy_eV_per_atom": -1.373, "energy_above_hull_meV_per_atom": 0, "band_gap_eV": 3.4, "gap_is_direct": true, "least_direct_gap_eV": 3.4, "density_g_per_cm3": 4.3, "volume_Å3_per_atom": 14.1, "magnetic_order": "antiferromagnetic", "kind_of_order_is_decided_in_this_method": true, "net_moment_μB_per_formula_unit": 0.0, "dimensions_of_bonding": 3, "is_polar": false, "nearest_neighbours_Å": {"As–O": 1.65, "Co–O": 1.94, "Co–Cl": 2.43}, "neighbours": {"Co1 and Co2": "4 O at 1.94 to 2.26 Å and 2 Cl at 2.43 to 2.56 Å [CoO₄Cl₂ octahedron, uneven bonds, angles 74 to 102°]", "As": "4 O (1 at 1.65, 2 at 1.70 and 1 at 1.74 Å) [AsO₄ tetrahedron, angles 105 to 115°]", "O1": "1 As at 1.74 Å and 3 Co (2 at 2.11 and 1 at 2.26 Å)", "O2": "1 As at 1.65 Å and 1 Co at 1.94 Å (As–O–Co 148°)", "O3": "1 As at 1.70 Å and 2 Co at 2.04 and 2.05 Å", "Cl": "4 Co (1 at 2.43, 2 at 2.49 and 1 at 2.56 Å)"}, "shortest_distances_of_other_pairs_Å": {"Co–Co": 2.99}, "lowest_mixture_of_other_formulas": [{"formula": "Co3(AsO4)2", "space_group": "P2_1/c", "share_of_atoms": 0.812, "formation_energy_eV_per_atom": -1.437, "structure_is_from": "the Materials Project"}, {"formula": "CoCl2", "space_group": "R-3m", "share_of_atoms": 0.188, "formation_energy_eV_per_atom": -1.074, "structure_is_from": "the Materials Project"}], "energy_above_that_mixture_meV_per_atom": -4}, "measured": ["Measured at an unlisted temperature: a = 4.932 Å, b = 6.593 Å, c = 6.880 Å and β = 91.12° (Rea et al., Acta Crystallographica B 33, 975, 1977; COD 2106059). The relaxed volume is 0.8% larger. In the measured cell, the relaxed fractional coordinates put every atom within 0.07 Å of its measured place.", "Measured: volume 13.98 Å³/atom (diffraction)."], "structure": {"cell": {"a": 4.979, "b": 6.672, "c": 6.791, "beta": 90.77}, "sites": [["Co", "2a", 0, 0, 0], ["Co", "2e", 0.3485, 0.25, 0.2649], ["As", "2e", 0.4928, 0.25, 0.7622], ["O", "2e", 0.2451, 0.25, 0.9396], ["O", "2e", 0.33, 0.25, 0.5494], ["O", "4f", 0.3079, 0.5468, 0.1989], ["Cl", "2e", 0.8352, 0.25, 0.2424]], "relaxed_in": "r²SCAN+U (U = 2.3 eV on Co)", "before_relaxation": {"source": "a measured one from the Crystallography Open Database", "space_group": "P2_1/m", "cell": {"a": 4.932, "b": 6.593, "c": 6.88, "beta": 91.12}, "sites": [["Co", "2a", 0, 0, 0], ["Co", "2e", 0.3535, 0.25, 0.2736], ["As", "2e", 0.4912, 0.25, 0.7627], ["O", "2e", 0.2433, 0.25, 0.9359], ["O", "2e", 0.3317, 0.25, 0.5506], ["O", "4f", 0.3086, 0.5448, 0.1987], ["Cl", "2e", 0.8378, 0.25, 0.2414]]}}, "notes_on_the_results": {"notes": ["Through its 4 O and 2 Cl, Co1 shares faces with 2 Co, edges with 2 Co, and corners with 2 Co (Co–Cl–Co 112°) and 4 As. Through its 4 O and 2 Cl, Co2 shares faces with 2 Co, and corners with 4 Co (Co–Cl–Co 112 to 173°) and 4 As. Through its 4 O, As shares corners with 8 Co.", "The formation energy is relative to Co's fitted energy, black As (not its usual form), O₂'s fitted energy and Cl₂'s fitted energy.", "The relaxed crystal is itself among the listed phases, one from the Materials Project, and the Materials Project or the COD lists a sample in its space group.", "Occupations of the d shells' natural orbitals, out of 1 for each spin, with U = 2.3 eV on Co: Co1, majority 1.00 × 3, 0.99 × 2 and minority 1.00, 0.99, 0.13, 0.10, 0.04; Co2, majority 1.00 × 3, 0.99 × 2 and minority 0.99 × 2, 0.13, 0.09, 0.06.", "The electrons with a U may settle in several states, and this is the lowest that a search found in this cell."]}, "run_times": {"relaxation_and_ground_state": ["r²SCAN+U single point, 7 runs (16 atoms, 48 k-points): from 13 s (light settings) to 34 s (spin-polarised, light settings) on 4 vCPUs (AMD EPYC), summing to 2.6 min.", "r²SCAN+U single point, 16 runs (spin-polarised): from 8 s (32 atoms, 24 k-points, light settings) to 32 s (32 atoms, 100 k-points) on 16 vCPUs (AMD EPYC), summing to 4.1 min.", "r²SCAN+U search for the lowest filling of the orbitals, 2 runs (spin-polarised, light settings): 52 s (32 atoms, 8 k-points) and 2.1 min (16 atoms, 12 k-points) on 4 vCPUs (AMD EPYC).", "r²SCAN+U relaxation (16 atoms, 48 k-points, spin-polarised, 7 steps): 17 s on 16 vCPUs (AMD EPYC).", "r²SCAN+U single point with band energies, 3 runs (32 atoms, 100 k-points, spin-polarised): from 52 s (bands at 19 k-points) to 78 s (bands at 77 k-points) on 16 vCPUs (AMD EPYC), summing to 3.2 min.", "Together these used 2.4 vCPU-hours."]}}